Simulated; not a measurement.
{"formula": "BiMg2O2(PO4)", "space_group": "Pnma", "property": "point defect", "of": {"defect": "interstitial O"}, "method": {"name": "r²SCAN supercell at one k-point, searched from several starting structures in PBEsol, corrected for its size, and set against HSE06's band edges", "program": "VASP 6.6.1, with our DFT code for the band edges and the permittivity, and pydefect 0.10.1 for the correction"}, "notes": ["Charges from +2 to −2 were calculated, in a supercell of 80 atoms whose images lie 9.4 Å apart. There, at one mean-value k-point, away from Γ, VASP relaxed 16 defect structures with PBEsol, and then, with r²SCAN, the best at each charge that the defect held. A relaxation stops, often at its first step in the second functional, once it is predicted to gain under 4 meV more in the first or 8 meV in the second, and that gain is counted. One that runs out of steps may have up to 50 meV left. The size correction (after Kumagai and Oba) uses a static permittivity of 7.6 to 16.2 by axis.", "Each charge's spin was chosen at a k-point that splits degenerate levels, and in PBEsol unless another came close there, so a higher one may be the true one. Only its likeliest places were calculated, so a lower one may have been missed. Only the nearest neighbours are listed, so longer bonds may be left out. In such a compound of Bi, HSE06's gap may be too wide as well as too narrow, and the levels' depths err with it. The edges' error also passes into the formation energies of charged states, and of those with a shallow or localised carrier.", "The remaining notes are on the crystal's structure and ground state.", "With spin–orbit coupling a gap in r²SCAN is usually too narrow, so it needn't be nearer the real one than the gap without."], "caution": "Some of these results are doubtful; see the notes after them.", "values": {"host_band_gap_eV": 5.08, "stable_charges": [1, 0, -2], "further_charges_may_be_stable": true, "transition_levels": [{"charges": "+1/0", "above_valence_band_eV": 1.04, "below_conduction_band_eV": 4.04}, {"charges": "0/-2", "above_valence_band_eV": 2.54, "below_conduction_band_eV": 2.54}], "formation_energy_with_fermi_level_at_valence_band_top_eV": {"+1": 1.81, "0": 2.85, "-1": 5.73, "-2": 7.93}, "formation_energy_with_fermi_level_in_mid_gap_eV": 2.85, "growth_for_these_energies": {"favours_the_defect": "most", "chemical_potentials_from_elements_at_0_K_eV": {"O": -1.1}, "in_equilibrium_with": ["O₂ gas at 1000 K and 1 bar"]}, "opposite_growth": {"chemical_potentials_from_elements_at_0_K_eV": {"O": -2.29}, "in_equilibrium_with": ["elemental Bi", "solid MgO from the Materials Project", "solid Mg₃(PO₄)₂ from the Materials Project"], "adds_to_formation_energy_eV": 1.18}, "unpaired_electrons": {"+1": 1, "0": 0, "-2": 0}, "capture_of_a_carrier": {"charge_before": -1, "captures": "hole", "zero_phonon_line_eV": 2.88, "relaxation_energy_eV": 2.62, "mean_phonon_energy_meV": null, "huang_rhys_factor": null, "classical_barrier_to_nonradiative_capture_eV": null, "emission_peak_if_radiative_eV": null, "emission_width_at_300_K_eV": null}}, "structure": {"cell": {"a": 11.901, "b": 5.286, "c": 7.808}, "sites": [["Bi", "4c", 0.0971, 0.25, 0.0088], ["Mg", "4c", 0.4011, 0.25, 0.1906], ["Mg", "4c", 0.4058, 0.25, 0.7984], ["P", "4c", 0.1983, 0.25, 0.4823], ["O", "4c", 0.2551, 0.25, 0.3068], ["O", "4c", 0.284, 0.25, 0.6274], ["O", "8d", 0.0045, 0.5019, 0.8281], ["O", "8d", 0.1245, 0.0077, 0.4946]], "relaxed_in": "r²SCAN", "starting_structure": "a calculated one from the Materials Project"}, "ground_state": {"method": "r²SCAN", "program": "our DFT code", "energy_above_hull_meV_per_atom": 0, "magnetic_order": "none"}, "notes_on_the_results": {"notes": ["Aligned by the mean electrostatic potential, HSE06's valence-band top lies 0.57 eV below r²SCAN's, and its conduction-band bottom 0.22 eV above r²SCAN's, whose gap is 4.29 eV with the supercell's settings. These values leave out spin–orbit coupling, which narrows the ground state's gap by 0.45 eV. Unless it is said below, a deep level stays put while those edges move, so its depth changes by that edge's shift.", "The level (0/−2) takes more than one electron at once (negative U), and there the charge −1 lies 0.34 eV higher.", "At a charge of −2, it has 1 P at 1.72 Å, 1 Mg at 2.06 Å and 1 Bi at 2.41 Å, and one O atom has moved 1.1 Å away from it. At a charge of 0, it has 1 O at 1.45 Å. At a charge of +1, with one unpaired electron and 74% of the atoms' spin on two O, it has 1 O at 1.35 Å. At a charge of +2, it has 1 O at 1.38 Å.", "From its element at 0 K, whatever else that would form, it costs 1.10 eV less.", "At a charge of −1 the defect can capture a hole from the valence-band top, which frees 2.88 eV. The atoms then rearrange, by 23.5 amu^½ Å in mass-weighted distance, and give 2.62 eV to phonons, so the emission peaks at 0.26 eV. Of that relaxation, 0.33 eV is the correction for the cell's size, mostly for the ions' polarisation beyond it. The motion and its forces are only those within the cell. An atom moves by 1.5 Å or more, so that distance is too long if a like site lies nearer. By the forces that set off that motion, the phonons' mean energy is 23 meV, and so the Huang–Rhys factor is 115. That makes the band 0.58 eV wide at half its height in the cold, and 0.89 eV at 300 K. The two states' parabolas cross 0.01 eV up, which is the classical barrier to capture without light. Any error in HSE06's gap passes into these energies. This capture is at the level (0/−1), 2.88 eV above the valence-band top and 2.20 eV below the conduction-band bottom. That isn't among the levels above, since the state at a charge of −1 misses being stable by 0.34 eV where it comes nearest. In that state, with one unpaired electron and 87% of the atoms' spin on two O, it has 1 P at 1.80 Å, 1 O at 2.02 Å and 1 Mg at 2.14 Å, and one O atom has moved 0.9 Å away from it. One pair of parabolas doesn't describe so long a move, so the phonons' energy, the Huang–Rhys factor and the barrier can't be trusted. By these energies so much of what the capture frees goes to phonons that it would hardly give light, so its peak and width are only for information. The hole is taken from its band's edge, though by this method it first traps itself in this crystal, by 0.78 eV, which would lower the zero-phonon line by as much. In our tests in GaN, this method's emission peaks were 0.15 to 0.9 eV too low.", "At a charge of +2, but for the move of the valence-band top to HSE06's, holes are bound hardly more deeply than in the perfect crystal, if at all, and may lie on the host. So that charge isn't counted. Whether a charge more positive than +1 is stable isn't known, since that turns on an energy that this method can't give.", "These numbers aren't settled, and are only for information. With the Fermi level at the valence-band top, the formation energy came out at 1.64 eV at a charge of +2. Counted from the valence-band top, the runs put the level (+2/+1) at 0.17 eV.", "O₂ is taken as no richer than at 1000 K and 1 bar, and all else is at 0 K. With the Fermi level less than 1.11 eV below the conduction-band bottom its energy is below zero, so it would form until it had pushed the Fermi level back.", "The remaining notes are on the crystal's structure and ground state.", "The ground state's band edges weren't searched for again with spin–orbit coupling, so its gap with that may be too wide.", "Without spin–orbit coupling, a wide gap in r²SCAN of an oxide of Bi is typically within about 10% of the measured edge of absorption."], "on_the_method": {"known_error": "This sort of defect wasn't checked systematically, but donors' levels deeper than 0.1 eV were 0.4 eV from measured ones on average, and anion vacancies' 0.6 eV; formation energies were 0.5 eV off for Schottky and Frenkel pairs, nearly all in halides, and a like calculation of neutral oxygen vacancies was 0.8 eV off."}}, "run_times": {"this_property": ["Our DFT code, r²SCAN single point (40 atoms, 24 k-points): 18 s on 4 vCPUs (AMD EPYC).", "Our DFT code, HSE06 single point with band energies (40 atoms, 18 k-points, bands at 3 k-points): 3.0 min on 16 vCPUs (AMD EPYC).", "Our DFT code, r²SCAN single point with band energies (40 atoms, 54 k-points, bands at 4 k-points): 22 s on 16 vCPUs (Intel Xeon).", "Our DFT code, r²SCAN DFPT Γ-point phonons, permittivity and Born charges with their ground state (40 atoms, 24 k-points, further k-points of its own for the field's response): 3.3 min on 16 vCPUs (AMD EPYC).", "pydefect, finite-size charge corrections, 16 runs: 2 to 3 s each on 4 vCPUs, summing to 38 s.", "Its runs, timed or not, include those on the perfect crystal, and any on an element, but not those behind its hull of competing phases."]}}